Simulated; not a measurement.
{"formula": "Hf2ZrPt4Sb4", "space_group": "I-42m", "property": "point defect", "of": {"defect": "C on Sb's site", "site": ["Sb", "4e", 0, 0, 0.2662]}, "method": {"name": "HSE06 supercell at one k-point, with the atoms held where r²SCAN left them after a search in PBEsol, and corrected for its size", "program": "VASP 6.6.1, with our DFT code for the band gap and the permittivities, and pydefect 0.10.1 for the correction"}, "notes": ["Charges from +1 to −1 were calculated, in a supercell of 55 atoms whose images lie 11.8 Å apart. There, at one mean-value k-point, away from Γ, VASP relaxed twelve defect structures with PBEsol, and then, with r²SCAN, the best at each charge that the defect held. A relaxation stops, often at its first step in the second functional, once it is predicted to gain under 4 meV more in the first or 8 meV in the second, and that gain is counted. One that runs out of steps may have up to 50 meV left. The size correction (after Kumagai and Oba) uses a static permittivity of 17.8 to 18.4 by axis. Of two sites it is on the one that is lowest at a charge of −1, by 0.39 eV in PBEsol. Its other charges were started only there, and on another site its levels may differ.", "Only the nearest neighbours are listed, so longer bonds may be left out.", "The remaining notes are on the crystal's structure and ground state.", "The gap in r²SCAN is typically 20 to 30% too narrow, by our tests.", "With spin–orbit coupling a gap in r²SCAN is usually too narrow, so it needn't be nearer the real one than the gap without."], "values": {"host_band_gap_eV": 1.47, "stable_charges": [1, 0, -1], "transition_levels": [{"charges": "+1/0", "above_valence_band_eV": 0.41, "below_conduction_band_eV": 1.06}, {"charges": "0/-1", "above_valence_band_eV": 0.71, "below_conduction_band_eV": 0.76}]}, "structure": {"cell": {"a": 6.371, "c": 12.482}, "sites": [["Hf", "4d", 0, 0.5, 0.25], ["Zr", "2a", 0, 0, 0], ["Pt", "8i", 0.2358, 0.2358, 0.1321], ["Sb", "4c", 0, 0.5, 0], ["Sb", "4e", 0, 0, 0.2662]], "relaxed_in": "r²SCAN", "starting_structure": "a calculated one from the Open Quantum Materials Database"}, "ground_state": {"method": "r²SCAN", "program": "our DFT code", "energy_above_hull_meV_per_atom": 0, "magnetic_order": "none"}, "notes_on_the_results": {"notes": ["VASP then ran HSE06 on three of the defect's structures and on the perfect cell, with the atoms held. Those are the states that were stable in r²SCAN or might become so, and the hybrid hasn't tested any other charge. The valence-band top is the perfect cell's highest level, moved by r²SCAN's step from its k-point to the true top, and the gap of 1.5 eV is HSE06's by our DFT code. These values leave out spin–orbit coupling, which narrows the ground state's gap by 0.15 eV.", "As the Fermi level rises through the gap, the defect's charge goes from +1 to 0, then −1. (+1/0) lies 0.41 eV above the valence-band top and 1.06 eV below the conduction-band bottom. (0/−1) lies 0.71 eV above the valence-band top and 0.76 eV below the conduction-band bottom.", "Counting from the valence-band top, the study from r²SCAN's energies, in the same gap, has (+1/0) at 0.40 eV; (0/−1) at 0.66 eV.", "At a charge of −1, it has 2 Pt at 2.33 Å, 1 Zr at 2.79 Å and 4 Hf at 3.07 to 3.10 Å, where Sb had 4 Pt at 2.70 Å and 4 Hf at 3.19 Å (of which 2 Pt are now 2.91 to 2.96 Å away), and lies 0.5 Å off the site. At a charge of 0, with one unpaired electron and 45% of the atoms' spin on one C, it has 3 Pt at 2.21 to 2.77 Å, 1 Zr at 2.55 Å and 2 Hf at 2.66 to 2.78 Å, where Sb had 4 Pt at 2.70 Å and 4 Hf at 3.19 Å (of which 2 Hf are now 3.68 to 3.74 Å away and 1 Pt is now 3.73 Å away), and lies 1.0 Å off the site. At a charge of +1, it has 3 Pt at 2.10 to 2.69 Å and 2 Hf at 2.71 to 2.80 Å, where Sb had 4 Pt at 2.70 Å and 4 Hf at 3.19 Å (of which 2 Hf are now 3.71 to 3.75 Å away and 1 Pt is now 3.71 Å away), and lies 1.0 Å off the site."], "on_the_method": {"known_error": "Only two deep acceptors' levels were checked, which were 0.06 and 0.13 eV deeper than measured."}}, "run_times": {"this_property": ["Our DFT code, r²SCAN single point (11 atoms, 36 k-points): 18 s on 4 vCPUs (Intel Xeon).", "Our DFT code, HSE06 single point with band energies (11 atoms, 75 k-points, bands at 5 k-points): 4.5 min on 16 vCPUs (Intel Xeon).", "Our DFT code, r²SCAN single point with band energies (11 atoms, 75 k-points, bands at 4 k-points): 11 s on 4 vCPUs (Intel Xeon).", "Our DFT code, r²SCAN DFPT Γ-point phonons, permittivity and Born charges with their ground state (11 atoms, 75 k-points, further k-points of its own for the field's response): 86 s on 16 vCPUs (AMD EPYC).", "pydefect, finite-size charge corrections, 13 runs: 1 to 2 s each on 4 vCPUs (AMD EPYC), summing to 25 s.", "Its runs, timed or not, include those on the perfect crystal, and the semilocal search for the defect's structures."]}}